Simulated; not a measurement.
{"formula": "BaLaMnSe4", "space_group": "Cmcm", "property": "electric field gradients and quadrupole couplings", "method": {"name": "r²SCAN+rVV10", "program": "dft", "known_error": "In our tests on 74 crystals, none a known magnet or with a U, 83 quadrupole couplings lay typically 10% from the measured ones, but small ones can be far off, and in four salts with nearly degenerate d orbitals Fe's Mössbauer splittings were mostly 1.6 to 3 times too large."}, "notes": ["The gradients are for atoms at rest. Vzz is the tensor's principal value of largest size. A coupling is the size of eQVzz/h, for the isotope's tabulated quadrupole moment Q (Stone, IAEA, INDC(NDS)-0833, 2021). A site's number counts its element's sites in the structure's order.", "The gradients are those of the magnetic state, whose order, uneven filling of the orbitals or slight distortion can give a site a gradient or an asymmetry that the structure's symmetry forbids. Where it makes a site's atoms differ, the largest is given. An NQR line leaves out the hyperfine field of that order, which would split it.", "The remaining notes are on the crystal's structure and ground state.", "Without a U, r²SCAN+rVV10 can turn an insulating sulfide or selenide with moments into a metal, as r²SCAN did GaV₄S₈ in our tests, though most such metals had no gap in HSE06 either.", "r²SCAN+rVV10 can give a metal moments that are too large, or that the real one lacks, and can choose the wrong order."], "caution": "Some of these results are doubtful; see the notes after them.", "structure": {"cell": {"a": 6.85, "b": 15.811, "c": 6.919}, "sites": [["Ba", "4c", 0, 0.1076, 0.25], ["La", "4c", 0, 0.3828, 0.25], ["Mn", "4c", 0, 0.752, 0.25], ["Se", "4c", 0, 0.571, 0.25], ["Se", "4c", 0, 0.9118, 0.25], ["Se", "8d", 0.25, 0.25, 0]], "relaxed_in": "r²SCAN+rVV10", "starting_structure": "a calculated one from the Alexandria database"}, "values": {"sites": {"Ba": {"Vzz_1e21_V_per_m2": -2.32, "asymmetry": 0.05, "isotope": "137Ba", "quadrupole_coupling_size_MHz": 13.2, "highest_NQR_line_MHz": 6.62}, "La": {"Vzz_1e21_V_per_m2": -8.64, "asymmetry": 0.24, "isotope": "139La", "quadrupole_coupling_size_MHz": 43.0, "highest_NQR_line_MHz": 9.17}, "Mn": {"Vzz_1e21_V_per_m2": 1.95, "asymmetry": 0.1, "Vzz_axis": "along b (towards a neighbouring Se)", "isotope": "55Mn", "quadrupole_coupling_size_MHz": 15.5, "highest_NQR_line_MHz": 4.65}, "Se1": {"Vzz_1e21_V_per_m2": -7.48, "asymmetry": 0.36}, "Se2": {"Vzz_1e21_V_per_m2": 12.1, "asymmetry": 0.95}, "Se3": {"Vzz_1e21_V_per_m2": 16.3, "asymmetry": 0.81}}}, "ground_state": {"method": "r²SCAN+rVV10", "program": "dft", "energy_above_hull_meV_per_atom": 112, "magnetic_order": "ferromagnetic"}, "notes_on_the_results": {"notes": ["By Löwdin's projections, Mn's d orbitals hold 5.43 electrons, and dxy + dx²−y² − (dxz + dyz)/2 − dz² is 0.00, with z along the axis of Vzz. These counts move charge from anions to cations, so they compare only between sites with like neighbours, and to about 0.03 electron. A positive imbalance makes Vzz more positive, but uneven p orbitals, which aren't counted, often outweigh it.", "At Ba, La, Se1, Se2 and Se3, a coarser mesh of k-points may change the gradient by up to a quarter, or by 0.04 × 10²¹ V/m² where it is small.", "Where the asymmetry is near 1, Vzz's sign and axis say little."]}, "run_times": {"this_property": ["r²SCAN+rVV10 single point with electric field gradients, 2 runs (14 atoms, spin-polarised): 60 s (300 k-points) and 1.8 min (480 k-points) on 16 vCPUs (AMD EPYC).", "r²SCAN+rVV10 single point (14 atoms, 300 k-points, spin-polarised): 83 s on 16 vCPUs (AMD EPYC).", "Together these used 67 vCPU-minutes."]}}